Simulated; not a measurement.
{"formula": "KTiO(AsO4)", "space_group": "Pna2_1", "property": "the electronic and static permittivities, Born charges and optical vibrations at Γ", "method": {"name": "the dielectric response, starting from the crystal as relaxed in revPBE+D3", "program": "our DFT code", "run_in": "revPBE+D3", "as_run": ["Our DFT code calculated the response to a field and the vibrations at Γ by perturbation theory in revPBE+D3, for the relaxed crystal."], "by_quantity": ["birefringence: revPBE+D3, of the electrons alone, at long wavelengths; in size", "refractive index: revPBE+D3, of the electrons alone, at long wavelengths"], "in_general": "Perturbation theory gives the electronic permittivity and, except in most magnets, the Born charges. Where it can't take the ground state's functional, another stands in. Harmonic vibrations give the ions' part. Against measurements, r²SCAN's electronic permittivity was typically 5% off (HSE06's 2%), at worst 31% high or 66% low, and the top frequency 3%. Across 120 crystals, r²SCAN's static permittivity was typically 4% off below 20, and 21% above. Our DFT code gives the electrons' response and force constants. A repeat uses VASP. Our own scripts take slopes where runs give only forces or Berry phases, impose symmetry and sum rules, find the modes, and apply Gonze and Lee's formulas."}, "notes": ["Our DFT code calculated the response to a field and the vibrations at Γ by perturbation theory in revPBE+D3, for the relaxed crystal."], "structure": {"cell": {"a": 13.192, "b": 6.627, "c": 10.755}, "sites": [["K", "4a", 0.109, 0.2001, 0], ["K", "4a", 0.1143, 0.7846, 0.2502], ["Ti", "4a", 0.1261, 0.5131, 0.5767], ["Ti", "4a", 0.2403, 0.7697, 0.8339], ["As", "4a", 0.0071, 0.3266, 0.3197], ["As", "4a", 0.1797, 0.0163, 0.573], ["O", "4a", 0, 0.551, 0.6796], ["O", "4a", 0.0152, 0.5073, 0.4298], ["O", "4a", 0.0927, 0.8343, 0.8474], ["O", "4a", 0.1128, 0.1778, 0.3069], ["O", "4a", 0.1, 0.2137, 0.6014], ["O", "4a", 0.1089, 0.8135, 0.5296], ["O", "4a", 0.2111, 0.5656, 0.6998], ["O", "4a", 0.2232, 0.4566, 0.4504], ["O", "4a", 0.2312, 0.5504, 0.9579], ["O", "4a", 0.2466, 0.4785, 0.2019]], "relaxed_in": "revPBE+D3", "starting_structure": "a measured one from the Crystallography Open Database"}, "values": {"electronic_permittivity": 3.8, "static_permittivity": 28.0, "refractive_index": 1.95, "birefringence": 0.139, "lowest_optical_vibration_at_Γ_in_cm⁻¹": 29, "highest_vibration_at_Γ_without_the_longitudinal_shift_in_cm⁻¹": 901, "highest_vibration_at_Γ_with_the_longitudinal_shift_in_cm⁻¹": 902}, "notes_on_the_results": {"notes": ["Electronic permittivity ε∞, with the ions held: 3.59 along a, 3.68 along b and 4.14 along c, with a mean of 3.80. Well below the gap and above the vibrations, the mean gives a refractive index of 1.950, and the birefringence is 0.139.", "Born charges in e, as means over directions, with their range over an element's sites: K +1.26 to +1.27, Ti +5.68 to +6.06, As +3.85 to +3.89, O −2.83 to −1.97.", "Static permittivity, with the ions free and the cell held: 14.7 along a, 18.4 along b and 51.1 along c, with a mean of 28.0. Of the 24.2 that the ions add to the mean, 4.76 comes from the vibration at 29 cm⁻¹ (kinetic energy 45% O, 22% K, 18% As and 14% Ti), 2.51 from that at 201 cm⁻¹ (66% O, 16% As and 14% Ti) and 1.95 from that at 146 cm⁻¹ (37% O, 30% Ti, 17% As and 16% K). The polar vibrations' mean frequency, weighted by what each adds and taken over inverse squares, is 60 cm⁻¹.", "Optical vibrations at Γ, without the longitudinal shift, run from 29 to 901 cm⁻¹, and number 189. The lowest one's kinetic energy is 45% O, 22% K, 18% As and 14% Ti, and the highest one's 86% O and 10% As. With the field that a long polar wave brings, the highest frequency in any direction is 902 cm⁻¹."]}, "run_times": {"this_calculation": ["Our DFT code, revPBE+D3 DFPT Γ-point phonons, permittivity and Born charges with their ground state (64 atoms, 12 k-points, further k-points of its own for the field's response): 15 min on 16 vCPUs (Intel Xeon)."]}}